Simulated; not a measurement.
{"formula": "TlNiInF6", "space_group": "P312", "property": "effective masses", "method": {"name": "r²SCAN+U without spin–orbit coupling or phonons, as the bare bands' conductivity masses, averaged over each edge's carriers at 300 K", "program": "The DFT code and BoltzTraP2 26.3.1", "known_error": "We have no test on magnets, whose masses depend strongly on the functional and the U."}, "notes": ["A carrier's mass is the harmonic mean over directions.", "The distance to the next band is the least at one k-point, among the states within 0.1 eV of the edge.", "A density-of-states mass is that of one band with both spins which would hold as many carriers.", "Spin–orbit coupling on its heavy atoms can change the masses markedly.", "The moments are held in their order, which a real crystal may have lost at 300 K. Another order, even of nearly the same energy, can halve or double a heavy mass.", "These masses can depend strongly on the U, and with the same U two codes differed by a quarter in one of our tests. Real carriers in such a crystal may hop as small polarons, which are left out.", "Coordinates of k are in the reciprocal axes of the conventional cell.", "The remaining notes are on the crystal's structure and ground state.", "In our tests on five chlorides and bromides, the gap in r²SCAN with a U was up to 1.5 eV too narrow. We have tested no fluoride, whose gap may be several eV too narrow.", "r²SCAN+U can choose the wrong magnetic order, or give one to a crystal that really has none."], "caution": "The crystal's structure or ground state is in some doubt; see the notes after the results.", "values": {"electron_mass_mₑ": 0.61, "electron_masses_by_direction_mₑ": {"in the ab plane": 0.62, "along c": 0.59}, "electron_density_of_states_mass_mₑ": 0.4, "effective_density_of_conduction_states_at_300_K_per_cm3": 6.4e+18, "conduction_bottom_at": "A", "distance_to_the_next_conduction_band_of_its_spin_eV": 0.63, "distance_to_the_conduction_bottom_of_the_other_spin_eV": 0.06, "hole_mass_mₑ": 1.8, "hole_masses_by_direction_mₑ": {"in the ab plane": 2.1, "along c": 1.3}, "hole_density_of_states_mass_mₑ": 1.7, "effective_density_of_valence_states_at_300_K_per_cm3": 5.6e+19, "valence_top_at": "near k = (0.66, −0.33, 0.24)", "distance_to_the_next_valence_band_of_its_spin_eV": 0.88, "distance_to_the_valence_top_of_the_other_spin_eV": 0.17}, "structure": {"cell": {"a": 5.483, "c": 5.988}, "sites": [["Tl", "1a", 0, 0, 0], ["Ni", "1d", "1/3", "2/3", 0.5], ["In", "1f", "2/3", "1/3", 0.5], ["F", "6l", 0.0097, 0.3803, 0.6863]], "relaxed_in": "r²SCAN+U (U = 2.4 eV on Ni)", "starting_structure": "a calculated one from the Alexandria database"}, "ground_state": {"method": "r²SCAN+U", "program": "dft", "energy_above_hull_meV_per_atom": 33, "magnetic_order": "ferromagnetic", "kind_of_order_is_decided_in_this_method": false}, "notes_on_the_results": {"notes": ["The remaining notes are on the crystal's structure and ground state.", "The magnetic order is undecided, since the lowest states are too close to rank with confidence.", "The gap depends on the order: in r²SCAN+U and on the same k-points, another state, with opposed spins and no net moment, has a gap that is 0.13 eV wider."]}, "run_times": {"this_property": ["r²SCAN+U single point with band energies, 5 runs (9 atoms, 384 k-points, spin-polarised): from 8 s (bands at 55 k-points) to 56 s (bands at 238 k-points) on 16 vCPUs, summing to 2.5 min.", "r²SCAN+U single point with band energies (9 atoms, 384 k-points, bands at 1 k-point, spin-polarised): 35 s on 4 vCPUs (Intel Xeon).", "BoltzTraP2, band interpolation and Boltzmann transport (9 atoms, 4 bands, 319 irreducible k-points): 6 s on 4 vCPUs (Intel Xeon).", "Together these used 44 vCPU-minutes."]}}